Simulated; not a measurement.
{"formula": "NbZn16", "space_group": "Cmcm", "property": "orbital make-up of the electronic states", "method": {"name": "r²SCAN, with Löwdin's projections of the states", "program": "our DFT code", "known_error": "In our tests on 61 crystals, our DFT code and VASP agreed within 0.05 eV on a centre and 1 point on a share nine times in ten, but another choice of orbitals often changes a share by 10 to 60% of itself, and typically moves a centre by 0.1 eV, or by 0.3 for an early metal's d and 0.7 for a metal's p."}, "notes": ["Our DFT code projects the states on free atoms' orbitals, made orthogonal by Löwdin's method, and our own script averages over energy, so counts and shares are approximate.", "A shell's centre is the mean energy of the middle 80% of its filled states, over all its element's atoms, and its marks are the means around their 10% and 90% points. Its count includes its share of the bonds, so a formally empty shell has one too.", "In our tests against measurement (in arXiv:1505.05245 and arXiv:2007.11150), r²SCAN put the d states of Zn and Cd 1.6 to 3.2 eV too high.", "Energies are from the Fermi level, and states are counted down to −17 eV. A shell may have gaps between its marks, so its centre is a mean and needn't be a level. Weight in a distant band can pull a mark far out, and the centre too.", "Densities of states are of both spins, and are converged to about 5%, except beside narrow peaks and in dips. Those at the Fermi level are averaged over about 0.1 eV, so beside a steep edge they take in its tail."], "caution": "Some of these results are doubtful; see the notes after them.", "structure": {"cell": {"a": 7.622, "b": 11.278, "c": 11.468}, "sites": [["Nb", "4c", 0, 0.0472, 0.25], ["Zn", "4a", 0, 0, 0], ["Zn", "4c", 0, 0.2907, 0.25], ["Zn", "8f", 0, 0.1769, 0.64], ["Zn", "8f", 0, 0.3808, 0.533], ["Zn", "8g", 0.1628, 0.6423, 0.25], ["Zn", "16h", 0.1681, 0.1869, 0.0692], ["Zn", "16h", 0.2041, 0.4464, 0.1331]], "relaxed_in": "r²SCAN", "starting_structure": "a calculated one from the Materials Project"}, "values": {"filled_shells": {"Nb 4d": {"electrons_per_atom": 5.5, "centre_eV": -2.16, "lower_mark_eV": -6.1, "upper_mark_eV": -0.5}, "Zn 3d": {"electrons_per_atom": 10.0, "centre_eV": -7.93, "lower_mark_eV": -8.7, "upper_mark_eV": -7.3}}, "states_at_the_fermi_level_per_eV_per_atom": 0.21, "mean_states_per_eV_per_atom_in_ranges_from_the_fermi_level": {"−1.5 to 0 eV": 0.28, "−0.3 to 0 eV": 0.23, "0 to 0.3 eV": 0.18, "0 to 1.5 eV": 0.26}, "shares_at_the_fermi_level_percent": {"Nb 4d": 27, "Zn 3d": 3, "the rest": 70}, "states_at_the_fermi_level_per_eV_per_atom_of_its_element": {"Nb 4d": 1.0, "Zn 3d": 0.006}}, "ground_state": {"method": "r²SCAN", "program": "our DFT code", "energy_above_hull_meV_per_atom": 0, "magnetic_order": "none"}, "notes_on_the_results": {"notes": ["Within 1.5 eV of the Fermi level the density of states, per eV and atom and averaged over about 0.1 eV, is highest (0.37) at +1.35 eV. Within 1.5 eV of the Fermi level it is lowest (0.15) at +0.30 eV.", "The rest of the states lies in shells that aren't named, such as most elements' outer s, or in no orbital, as between the atoms. At the Fermi level it is so large that the named shells are a poor description. Most metals' empty p shells aren't projected on, so their neighbours' counts and shares take in part of that weight."]}, "run_times": {"this_property": ["Our DFT code, r²SCAN single point with density of states (34 atoms, 108 k-points, 726-point k-mesh for the density of states): 2.2 min on 16 vCPUs (AMD EPYC)."]}}